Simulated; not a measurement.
{"formula": "NiPd2Sb6", "space_group": "P-31m", "property": "orbital make-up of the electronic states", "method": {"name": "r²SCAN, with Löwdin's projections of the states", "program": "our DFT code", "known_error": "In our tests on 61 crystals, our DFT code and VASP agreed within 0.05 eV on a centre and 1 point on a share nine times in ten, but another choice of orbitals often changes a share by 10 to 60% of itself, and typically moves a centre by 0.1 eV, or by 0.3 for an early metal's d and 0.7 for a metal's p."}, "notes": ["Our DFT code projects the states on free atoms' orbitals, made orthogonal by Löwdin's method, and our own script averages over energy, so counts and shares are approximate.", "A shell's centre is the mean energy of the middle 80% of its filled states, over all its element's atoms, and its marks are the means around their 10% and 90% points. Its count includes its share of the bonds, so a formally empty shell has one too.", "Energies are from the Fermi level, and states are counted down to −12 eV, or −17 for Sb 5s and Sb 5p. A shell may have gaps between its marks, so its centre is a mean and needn't be a level. Weight in a distant band can pull a mark far out, and the centre too.", "Densities of states are of both spins, and are converged to about 5%, except beside narrow peaks and in dips. Those at the Fermi level are averaged over about 0.1 eV, so beside a steep edge they take in its tail.", "The rest of the states lies in shells that aren't named, such as most elements' outer s, or in no orbital, as between the atoms. Most metals' empty p shells aren't projected on, so their neighbours' counts and shares take in part of that weight.", "These states are calculated without spin–orbit coupling, which would split Sb 5p."], "values": {"filled_shells": {"Ni 3d": {"electrons_per_atom": 8.9, "centre_eV": -2.2, "lower_mark_eV": -3.5, "upper_mark_eV": -1.1}, "Pd 4d": {"electrons_per_atom": 9.2, "centre_eV": -3.88, "lower_mark_eV": -5.4, "upper_mark_eV": -2.4}, "Sb 5s": {"electrons_per_atom": 1.7, "centre_eV": -9.33, "lower_mark_eV": -11.6, "upper_mark_eV": -4.0}, "Sb 5p": {"electrons_per_atom": 3.3, "centre_eV": -3.22, "lower_mark_eV": -6.8, "upper_mark_eV": -0.7}}, "states_at_the_fermi_level_per_eV_per_atom": 0.37, "mean_states_per_eV_per_atom_in_ranges_from_the_fermi_level": {"−1.5 to 0 eV": 0.52, "−0.3 to 0 eV": 0.45, "0 to 0.3 eV": 0.31, "0 to 1.5 eV": 0.4}, "shares_at_the_fermi_level_percent": {"Sb 5p": 61, "Ni 3d": 13, "Pd 4d": 11, "Sb 5s": 10, "the rest": 5}, "states_at_the_fermi_level_per_eV_per_atom_of_its_element": {"Ni 3d": 0.42, "Pd 4d": 0.19, "Sb 5s": 0.055, "Sb 5p": 0.34}}, "structure": {"cell": {"a": 6.684, "c": 5.39}, "sites": [["Ni", "1a", 0, 0, 0], ["Pd", "2d", "1/3", "2/3", 0.5], ["Sb", "6k", 0.3517, 0, 0.2079]], "relaxed_in": "r²SCAN", "starting_structure": "a calculated one from the Alexandria database"}, "ground_state": {"method": "r²SCAN", "program": "our DFT code", "energy_above_hull_meV_per_atom": 73, "magnetic_order": "none"}, "notes_on_the_results": {"notes": ["Within 1.5 eV of the Fermi level the density of states, per eV and atom and averaged over about 0.1 eV, is highest (0.82) at the lower end of that range. Within 1.5 eV of the Fermi level it is lowest (0.31) at +0.15 eV."]}, "run_times": {"this_property": ["Our DFT code, r²SCAN single point with density of states (9 atoms, 252 k-points, 12×12×12 k-mesh for the density of states): 19 s on 16 vCPUs (Intel Xeon)."]}}